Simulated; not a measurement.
{"formula": "RbLiO", "space_group": "Pnma", "property": "lattice thermal conductivity", "of": {"temperature_K": 600}, "method": {"name": "the phonons' Boltzmann equation with three-phonon, four-phonon and isotope scattering, and wave-like tunnelling between branches, on forces from r²SCAN", "program": "The DFT code, phono3py 4.13 and FourPhonon 1.3, with our own scripts for the force constants", "known_error": "In our tests near 300 K, some in PBEsol, crystals that were too anharmonic for this method or had imaginary modes came out at 0.3 to 4 times the measured value."}, "notes": ["Wavevectors q are in the reciprocal axes of the conventional cell.", "The remaining notes are on the crystal's structure and ground state.", "The gap in r²SCAN is typically 20 to 30% too narrow, by our tests."], "caution": "Some of these results are doubtful; see the notes after them.", "structure": {"cell": {"a": 6.525, "b": 3.494, "c": 8.88}, "sites": [["Rb", "4c", 0.0027, 0.25, 0.1789], ["Li", "4c", 0.3977, 0.25, 0.0023], ["O", "4c", 0.187, 0.25, 0.5478]], "relaxed_in": "r²SCAN", "starting_structure": "a measured one from the Crystallography Open Database"}, "values": {"conductivity_W_per_m_K": null}, "ground_state": {"method": "r²SCAN", "program": "dft", "energy_above_hull_meV_per_atom": 0, "magnetic_order": "none"}, "notes_on_the_results": {"notes": ["The conductivity isn't settled, since at 600 K the calculated widths of its phonons are on average 12.1% of their frequencies, and we trust this perturbation theory only up to 8%. Without four-phonon scattering, whose calculated rates are unsure once they are so high, the mean width would be 7.0%. The fitted force constants give no imaginary phonon.", "The solution itself came to 1.33 W/(m K), as a mean over directions. That and the figures below may be far off, and count as no values. In our tests, crystals that were too anharmonic mostly came out at 0.4 to 0.9 times their measured conductivities, but CuI at 4 times. The force constants were fitted to the forces in 118 randomly displaced supercells, with Born charges found by perturbation theory with r²SCAN.", "By direction, the solution came to 0.71 W/(m K) along a, 2.83 along b and 0.44 along c.", "The heat capacity is 2.32 MJ/(m³ K). In displacements as large as classical thermal motion's, the cubic forces are 29% of the harmonic ones. The strongest bonds set that figure, which says little of a loosely held atom. Over all the modes, most of which carry little heat, the phonons' widths are on average 12.1% of their frequencies, and would be 7.0% without four-phonon scattering. Four-phonon collisions make 32% of the scattering of those that carry the heat.", "Half of the heat is carried by phonons below 152 cm⁻¹, and nine tenths below 445, in a spectrum that reaches 695. Half is carried by free paths of over 1.3 nm, in modes that hold 9.4% of the heat capacity. Half is carried by phonons that are faster than 2.7 km/s, and half by those that live longer than 0.38 ps. These medians follow whichever modes still carry the heat, so more scattering can raise them. Those figures are of the mean over directions. In the worst one, half of the heat is carried by modes that hold 0.86% of the heat capacity, and the carriers' velocities have a median component that way of 1.3 km/s, and their lifetimes a median of 1.1 ps. In the best, those are 6.5%, 3.1 km/s and 0.32 ps.", "By frequency, in steps of 100 cm⁻¹ from zero, the shares of the heat are 41, 13, 18, 13, 9 and 3%, with 3% above 600. By branch, counted from the lowest at each wavevector, the first 6 carry 6, 6, 8, 7, 3 and 3%, and the other 30 together 66%.", "These are the 8 modes with the largest shares of the heat on this mesh of 675 wavevectors, each with its number of equivalent wavevectors, its frequency, speed and lifetime, and their joint share: branch 3 at q = (1/9, 1/15, 1/5), ×8, 32 cm⁻¹, 3.2 km/s, 2.7 ps, 1.0%; branch 4 at q = (1/9, 0, 0), ×2, 25 cm⁻¹, 4.2 km/s, 5.4 ps, 0.9%; branch 4 at q = (0, 0, 1/5), ×2, 26 cm⁻¹, 3.3 km/s, 5.7 ps, 0.9%; branch 3 at q = (2/9, 1/15, 1/5), ×8, 34 cm⁻¹, 3.1 km/s, 2.7 ps, 0.8%; branch 4 at q = (0, 1/15, 1/5), ×4, 32 cm⁻¹, 3.9 km/s, 2.3 ps, 0.7%; branch 4 at q = (0, 1/15, 0), ×2, 34 cm⁻¹, 4.6 km/s, 2.9 ps, 0.7%; branch 4 at q = (1/9, 1/15, 0), ×4, 34 cm⁻¹, 4.1 km/s, 2.2 ps, 0.7%; branch 3 at q = (1/9, 0, 1/5), ×4, 18 cm⁻¹, 1.9 km/s, 8.8 ps, 0.7%. The modes nearest Γ also stand for the longer waves that the mesh misses, so their shares, and those of the lowest frequencies, depend on the mesh. The four-phonon rates are sampled at random, so the lifetime and share of a mode that is scattered mostly that way can be far off.", "It would be 43% higher without four-phonon scattering, 1% higher with one isotope of each element, and 2% lower by relaxation times, which treat every collision as resisting the flow. Tunnelling between modes gives 25% of it, or 0.33 W/(m K), which is left out of the shares of the heat above. Our own correction for the longest sound waves, which phono3py's mesh samples poorly, gives 3% of the conductivity. In grains of 100 nm, whose walls scatter every phonon, it is 1.30 W/(m K), or 98% as much. That includes 0.33 W/(m K) of tunnelling, which was calculated again with the walls' scattering added to the modes' widths. Of the heat in those grains, tunnelling aside, half is carried below 156 cm⁻¹ and nine tenths below 445, and the lowest three branches carry 20%. With tunnelling, the conductivity within such a grain is 0.68 W/(m K) along a, 2.78 along b and 0.43 along c. Tunnelling isn't calculated again for the mean values without four-phonon scattering and with one isotope of each element, but is held at 0.33 W/(m K).", "By the fitted force constants, the lowest optical mode at Γ is 13 cm⁻¹, moving the atoms mostly along b, with 94% of its kinetic energy on Rb; and the lowest mode of the waves that double the cell, at q = (0, 0, 1/2), is 12 cm⁻¹, moving the atoms mostly along b, with 89% of its kinetic energy on Rb. Under 40 cm⁻¹ the fit can be off by tens of cm⁻¹, and can hide a weak instability. A mode can be low because its atoms are heavy, so these shares needn't show which atom is held most loosely.", "At 600 K its phonons are strongly damped. Heat then also shifts their frequencies, which is left out, and can change the value by a third or more.", "In its harmonic spectrum, by frozen waves, a mode at Γ or on the zone's boundary is too soft, beside the calculation's noise, to be sure of its frequency or that it's real."]}, "run_times": {"this_property": ["Drawing of randomly displaced supercells: 2 s on 4 vCPUs (AMD EPYC).", "r²SCAN single point, 72 runs: from 10 s (36 atoms, 2×2×2 k-mesh) to 19 s (60 atoms, 4 k-points) on 4 vCPUs (AMD EPYC), summing to 18 min.", "r²SCAN single point, 50 runs: from 7 s (48 atoms, 2×2×2 k-mesh) to 12 s (60 atoms, 8 k-points) on 16 vCPUs (AMD EPYC), summing to 7.7 min.", "r²SCAN DFPT permittivity and Born charges with their ground state (12 atoms, 48 k-points, further k-points of its own for the field's response): 29 s on 4 vCPUs (Intel Xeon Platinum 8375C).", "phono3py and FourPhonon, phonon Boltzmann transport with three-phonon scattering and randomly sampled four-phonon processes, after a fit of force constants to given forces (12 atoms, 675 three-phonon q-points): 3.0 min on 16 vCPUs (AMD EPYC).", "Together these used 4.1 vCPU-hours."]}}